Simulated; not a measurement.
{"material": "amorphous SiO₂/largely crystalline HfO₂ with an oxide layer of 75% Dy and 25% Ba", "family": "dipole layers between amorphous silica and largely crystalline hafnia", "design": {"dopant": "Dy", "codopant": "Ba", "share": 25}, "added_cations_1e14_per_cm2": {"Ba": 1.81, "Dy": 5.44}, "method": "Learned potentials made this structure. NEP89 quenched the two films, and PET-MAD relaxed them, and then, with every mass set to 25 u, melted the middle of the stack at 5000 K, held it at 3200 K for 4.5 ps, cooled it to 1400 K in 9 ps and then to 100 K, and relaxed it. r²SCAN in our DFT code at 500 eV (PAW, Γ point, dipole correction) then relaxed it for up to 12 steps, towards 0.12 eV/Å. Atoms tagged 0 stayed where the potentials put them, and those tagged 2 moved as one body. The undoped stacks' and crystalline oxides' values were calculated beforehand in our DFT code, with the same PAW files. A threshold shift is the vacuum step of a blank, which is the same stack with a layer of HfO₂, less this stack's. The learned potential is poor for open 4f shells, so it melted Y in place of Dy, and only the DFT relaxation tells the two apart. There Dy is trivalent, with its 4f electrons held in the core, so their levels are left out of the gap.", "check_against_measurements": "This method missed its check: for six elements, differences between mean shifts were 0.32 V off, where 0.25 was allowed and predicting no change gives 0.44. That supports a large change's direction, and not its size. The other quantities are unchecked. No measured shift was compared for Ba. Measured with Dy alone, in other stacks: about −0.25 V from a 1 nm cap, of which an unknown share reached the interface (Van Elshocht et al., Journal of Vacuum Science and Technology B 27, 209, 2009).", "limits": "There is no silicon channel, gate metal or fixed charge, and the layer was put at the interface by hand. The potentials have no explicit long-range electrostatics. PET-MAD's energies favour large dipoles more than r²SCAN's do, so it probably exaggerates differences between layers. The slab's free faces can set its gap. The melt's height is fixed by an assumed volume for each oxide, which the added thickness mostly repeats.", "note": "This is one small glass. Its step scatters from glass to glass by 0.6 to 1.2 V, depending on the layer, so only the mean of many is a prediction. A state's shares are as our DFT code divides it among the atoms, and another division would give other shares.", "caution": "Some of these results are doubtful; see the notes after them.", "zero_of_the_shifts": "The blank only adds HfO₂ to HfO₂, which should shift nothing, yet its vacuum step lies 0.26 ± 0.05 V from that of the stack with no layer, for an unknown cause. So the zero of these shifts is unsure by about that much, and those from the blank were mostly more negative than the measured ones.", "threshold_shift_of_all_cells_V": {"mean": -0.667, "standard_error": 0.075, "cells": 128, "mean_from_the_stack_with_no_layer": -0.402}, "r2SCAN": {"vacuum_step_hafnia_less_silica_eV": -1.39, "slab_gap_eV": 4.524, "highest_filled_state_shares": {"O": 0.96, "Si": 0.0, "Hf": 0.04, "Dy": 0.0, "Ba": 0.0}, "lowest_empty_state_shares": {"O": 0.4, "Si": 0.0, "Hf": 0.6, "Dy": 0.0, "Ba": 0.0}, "threshold_shift_V": -0.181, "largest_force_left_eV_per_angstrom": 0.118, "dopants": {"Ba": {"effective_coordination_number": 6.05, "oxygen_bond_angstrom": 2.758, "share_of_its_oxygens_on_Si": 0.54, "share_of_its_oxygens_on_Hf": 0.54}, "Dy": {"effective_coordination_number": 5.39, "oxygen_bond_angstrom": 2.286, "share_of_its_oxygens_on_Si": 0.62, "share_of_its_oxygens_on_Hf": 0.42}}, "Si_O_Si_bridges": 41, "oxygens_on_one_Si": 14, "O_O_bonds": 0}, "structure_from_the_learned_potentials": {"cell_angstrom": [10.5, 10.5, 29.0], "elements": "O Si Si O O Si Si O O Si O O O O O O Si Si O O O O O Si O O O O O Si O O Si Si Si O O O O O Si O Si O O Si O Si O O O O O O Si Si Si O Si O Si O O O O O Si Si Si O O O O O O O Hf O O Hf Hf O Hf O Hf O O Hf O O O Hf O O Hf O Hf O O Hf O O O O Hf O O O Hf Hf O O O Hf O Hf O Hf O O O Hf O Hf O Hf O O O Hf O O Hf O O Hf O Hf O O O Hf O O O Dy Dy O O O Dy O Ba O O O O Dy O Dy O Ba Dy", "tags": "0111011010010010000011001111000001011000110100110100011000110100110110001221211212112121121222211112112222122112222121112112211212111221221121221111111111111111111", "positions_angstrom": [[3.617, 1.126, 7.378], [0.082, 0.963, 11.837], [6.753, 1.719, 11.036], [8.102, 1.352, 10.252], [2.63, 7.328, 5.552], [8.713, 4.408, 15.474], [3.112, 1.452, 11.574], [6.095, 4.151, 5.788], [5.892, 3.308, 14.957], [1.507, 3.139, 6.174], [9.418, 0.23, 6.005], [1.785, 8.162, 9.949], [2.141, 4.634, 5.935], [0.182, 6.115, 5.997], [6.001, 2.856, 10.168], [10.441, 2.784, 5.842], [6.279, 2.517, 5.979], [1.749, 6.162, 6.328], [7.219, 9.412, 6.857], [8.988, 1.961, 7.928], [3.888, 0.179, 12.37], [9.195, 7.651, 13.69], [2.459, 2.173, 5.278], [8.832, 9.543, 6.958], [8.284, 3.887, 13.964], [4.38, 8.767, 10.737], [0.392, 6.102, 10.852], [6.146, 5.04, 13.072], [9.32, 8.074, 6.562], [2.61, 7.685, 8.647], [4.846, 8.746, 6.318], [6.202, 2.205, 7.578], [6.778, 5.261, 6.779], [10.426, 8.675, 13.354], [9.443, 6.507, 6.933], [0.003, 0.873, 10.205], [6.796, 2.356, 12.544], [1.699, 2.822, 7.769], [9.465, 6.393, 8.565], [7.808, 2.2, 5.527], [1.594, 7.168, 11.211], [8.696, 7.754, 10.788], [3.26, 8.761, 6.095], [0.631, 8.806, 14.837], [5.09, 1.649, 5.262], [9.194, 1.832, 6.303], [3.005, 1.602, 9.931], [5.098, 9.696, 11.842], [9.324, 9.931, 8.456], [8.621, 5.23, 11.109], [3.969, 6.852, 8.961], [2.619, 8.9, 7.572], [6.53, 4.688, 8.279], [1.65, 1.121, 12.185], [6.7, 3.611, 13.582], [3.077, 2.262, 8.405], [6.088, 8.315, 7.224], [6.265, 6.781, 6.734], [9.342, 6.412, 10.211], [9.872, 2.256, 12.439], [3.602, 1.123, 5.747], [3.783, 2.733, 12.256], [8.343, 5.433, 6.434], [1.749, 6.509, 7.935], [6.046, 0.287, 11.105], [1.149, 8.032, 12.51], [5.746, 3.326, 8.656], [9.227, 0.899, 9.183], [5.075, 7.538, 9.924], [5.972, 8.356, 8.857], [3.092, 10.142, 5.244], [4.138, 3.494, 8.505], [1.707, 8.102, 18.19], [0.304, 8.009, 21.732], [0.353, 9.76, 23.687], [9.464, 9.54, 19.649], [1.719, 9.759, 22.212], [4.075, 7.035, 16.835], [6.64, 0.958, 18.04], [6.968, 2.752, 22.23], [0.283, 8.002, 19.645], [5.556, 1.007, 21.742], [7.834, 2.668, 18.298], [4.168, 2.84, 19.765], [9.559, 4.503, 23.322], [1.541, 6.255, 20.106], [8.412, 9.756, 23.752], [0.12, 4.694, 19.611], [3.648, 5.457, 14.711], [8.079, 4.502, 21.944], [6.533, 4.254, 17.97], [6.968, 6.253, 22.23], [3.154, 9.757, 23.746], [8.413, 6.256, 23.752], [1.718, 2.758, 22.209], [4.264, 9.576, 19.388], [5.606, 7.912, 19.617], [2.322, 2.838, 16.076], [7.855, 5.73, 15.847], [6.971, 9.754, 22.226], [1.465, 9.901, 20.04], [6.71, 9.8, 20.123], [5.598, 2.752, 23.703], [5.552, 4.502, 21.744], [1.718, 6.259, 22.212], [2.834, 8.009, 21.928], [9.769, 6.402, 18.917], [8.082, 8.004, 21.939], [9.558, 8.005, 23.322], [5.364, 4.554, 19.596], [1.502, 6.431, 16.161], [5.553, 7.998, 21.743], [8.412, 2.752, 23.756], [9.56, 1.006, 23.321], [5.598, 6.25, 23.703], [2.718, 9.954, 18.156], [0.302, 4.507, 21.73], [5.285, 1.005, 19.576], [9.154, 1.023, 18.113], [1.343, 1.03, 18.013], [0.355, 2.758, 23.688], [2.691, 2.809, 18.271], [6.695, 2.69, 20.07], [4.301, 4.506, 23.324], [5.597, 9.754, 23.693], [2.708, 6.232, 18.121], [9.396, 3.099, 19.502], [2.836, 1.006, 21.926], [10.223, 4.89, 15.08], [4.301, 8.005, 23.324], [4.215, 6.359, 19.496], [2.914, 6.414, 11.612], [0.071, 1.024, 19.602], [2.832, 4.511, 21.928], [0.354, 6.256, 23.688], [7.936, 9.75, 18.31], [0.307, 1.012, 21.73], [4.302, 1.005, 23.323], [3.922, 1.172, 17.948], [1.426, 2.714, 20.004], [8.085, 1.005, 21.936], [1.838, 4.579, 15.232], [3.155, 2.757, 23.739], [3.155, 6.259, 23.743], [8.722, 3.176, 16.495], [3.932, 4.864, 12.517], [10.097, 4.342, 12.524], [3.927, 4.474, 17.753], [1.388, 4.534, 18.068], [1.656, 4.379, 13.299], [9.73, 7.254, 15.932], [5.756, 6.492, 10.885], [10.381, 0.755, 15.78], [6.7, 8.198, 18.036], [9.08, 9.075, 16.802], [6.654, 6.19, 20.158], [5.851, 8.794, 12.934], [5.47, 5.261, 16.212], [10.05, 10.146, 12.728], [2.83, 7.827, 15.196], [2.989, 9.731, 16.188], [4.236, 1.282, 15.015], [7.281, 7.048, 12.281]]}, "structure_after_r2SCAN": {"cell_angstrom": [10.5, 10.5, 29.0], "elements": "O Si Si O O Si Si O O Si O O O O O O Si Si O O O O O Si O O O O O Si O O Si Si Si O O O O O Si O Si O O Si O Si O O O O O O Si Si Si O Si O Si O O O O O Si Si Si O O O O O O O Hf O O Hf Hf O Hf O Hf O O Hf O O O Hf O O Hf O Hf O O Hf O O O O Hf O O O Hf Hf O O O Hf O Hf O Hf O O O Hf O Hf O Hf O O O Hf O O Hf O O Hf O Hf O O O Hf O O O Dy Dy O O O Dy O Ba O O O O Dy O Dy O Ba Dy", "tags": "0111011010010010000011001111000001011000110100110100011000110100110110001221211212112121121222211112112222122112222121112112211212111221221121221111111111111111111", "positions_angstrom": [[3.617, 1.126, 7.378], [0.117, 1.193, 11.655], [6.807, 1.737, 11.062], [8.115, 1.263, 10.26], [2.63, 7.328, 5.552], [8.911, 4.931, 15.104], [3.139, 1.549, 11.556], [6.095, 4.151, 5.788], [6.188, 3.519, 14.933], [1.507, 3.139, 6.174], [9.418, 0.23, 6.005], [1.77, 8.28, 9.876], [2.141, 4.634, 5.935], [0.182, 6.115, 5.997], [6.051, 2.847, 10.157], [10.441, 2.784, 5.842], [6.279, 2.517, 5.979], [1.749, 6.162, 6.328], [7.219, 9.412, 6.857], [8.988, 1.961, 7.928], [3.777, 0.2, 12.349], [9.242, 7.99, 13.505], [2.459, 2.173, 5.278], [8.832, 9.543, 6.958], [8.466, 4.094, 13.756], [4.384, 8.868, 10.674], [0.322, 6.348, 10.849], [6.255, 5.185, 13.037], [9.32, 8.074, 6.562], [2.61, 7.685, 8.647], [4.846, 8.746, 6.318], [6.202, 2.205, 7.578], [6.778, 5.261, 6.779], [10.462, 8.986, 13.168], [9.443, 6.507, 6.933], [0.091, 1.063, 10.034], [6.902, 2.467, 12.526], [1.699, 2.822, 7.769], [9.465, 6.393, 8.565], [7.808, 2.2, 5.527], [1.588, 7.34, 11.168], [8.548, 7.904, 10.678], [3.26, 8.761, 6.095], [0.7, 9.274, 14.591], [5.09, 1.649, 5.262], [9.194, 1.832, 6.303], [3.026, 1.607, 9.916], [5.022, 9.74, 11.867], [9.324, 9.931, 8.456], [8.568, 5.417, 11.091], [3.969, 6.852, 8.961], [2.619, 8.9, 7.572], [6.53, 4.688, 8.279], [1.646, 1.368, 12.146], [6.88, 3.769, 13.504], [3.077, 2.262, 8.405], [6.088, 8.315, 7.224], [6.265, 6.781, 6.734], [9.268, 6.576, 10.174], [9.865, 2.456, 12.246], [3.602, 1.123, 5.747], [3.934, 2.79, 12.171], [8.343, 5.433, 6.434], [1.749, 6.509, 7.935], [6.06, 0.339, 11.291], [1.24, 8.281, 12.437], [5.746, 3.326, 8.656], [9.237, 0.907, 9.15], [5.051, 7.584, 9.926], [5.972, 8.356, 8.857], [3.092, 10.142, 5.244], [4.138, 3.494, 8.505], [1.746, 8.611, 17.634], [0.346, 8.556, 21.182], [0.395, 10.308, 23.136], [9.516, 10.081, 19.126], [1.761, 10.306, 21.662], [4.192, 7.502, 16.23], [6.677, 1.509, 17.494], [7.01, 3.299, 21.68], [0.344, 8.547, 19.097], [5.598, 1.554, 21.192], [7.884, 3.216, 17.819], [4.24, 3.367, 19.244], [9.601, 5.05, 22.772], [1.539, 6.779, 19.561], [8.453, 10.304, 23.202], [0.199, 5.206, 19.018], [3.821, 5.637, 14.278], [8.121, 5.049, 21.393], [6.624, 4.826, 17.488], [7.009, 6.8, 21.68], [3.196, 10.304, 23.196], [8.455, 6.803, 23.202], [1.76, 3.305, 21.659], [4.315, 10.087, 18.883], [5.669, 8.454, 19.064], [2.413, 3.213, 15.652], [7.98, 6.23, 15.318], [7.013, 10.301, 21.675], [1.51, 10.389, 19.512], [6.771, 10.349, 19.58], [5.639, 3.299, 23.152], [5.594, 5.049, 21.194], [1.759, 6.806, 21.661], [2.876, 8.556, 21.378], [9.906, 6.954, 18.148], [8.124, 8.551, 21.388], [9.6, 8.552, 22.772], [5.404, 5.112, 19.054], [1.699, 6.896, 15.607], [5.595, 8.545, 21.193], [8.454, 3.299, 23.205], [9.602, 1.553, 22.77], [5.64, 6.798, 23.152], [2.757, 10.457, 17.674], [0.344, 5.055, 21.18], [5.345, 1.529, 19.044], [9.186, 1.573, 17.596], [1.385, 1.528, 17.525], [0.397, 3.305, 23.137], [2.76, 3.323, 17.77], [6.75, 3.222, 19.549], [4.343, 5.053, 22.774], [5.639, 10.302, 23.143], [2.8, 6.762, 17.495], [9.451, 3.606, 19.064], [2.878, 1.554, 21.376], [10.38, 5.377, 14.567], [4.343, 8.552, 22.774], [4.269, 6.928, 18.927], [2.908, 6.585, 11.533], [0.09, 1.576, 19.068], [2.874, 5.058, 21.378], [0.396, 6.803, 23.138], [7.987, 10.306, 17.777], [0.349, 1.559, 21.18], [4.344, 1.552, 22.772], [3.962, 1.662, 17.469], [1.47, 3.293, 19.46], [8.126, 1.552, 21.385], [1.992, 4.954, 14.802], [3.197, 3.305, 23.188], [3.197, 6.806, 23.193], [9.067, 3.892, 16.29], [4.117, 5.011, 12.183], [10.216, 4.535, 12.307], [4.004, 4.987, 17.246], [1.464, 5.039, 17.48], [1.802, 4.498, 12.928], [9.895, 7.712, 15.758], [5.686, 6.551, 10.944], [10.508, 1.285, 15.264], [6.736, 8.769, 17.472], [9.175, 9.616, 16.347], [6.714, 6.74, 19.609], [5.624, 8.773, 13.003], [5.597, 5.73, 15.68], [10.036, 10.361, 12.424], [2.951, 8.367, 14.588], [3.084, 10.167, 15.734], [4.452, 1.627, 14.787], [7.328, 7.172, 12.316]]}, "notes_on_the_results": {"known_limit": "Where our DFT code holds a lanthanide's 4f shell in the core, it uses pslibrary's PAW files with an added f projector. That projector was set by agreement with VASP, so a repeat in VASP isn't wholly independent. "}, "run_times": ["melt and quench of 2 cells with the learned potential PET-MAD, 64 runs (163 atoms): 2,041 to 4,757 s each on 4 vCPUs (AMD EPYC, Intel Xeon).", "r²SCAN relaxation in our DFT code, 128 runs (163 atoms): 119 to 1,450 s each on 16 vCPUs (AMD EPYC, Intel Xeon).", "HSE06 single point in our DFT code, 4 runs (163 atoms): 458 to 1,595 s each on 16 vCPUs (AMD EPYC, Intel Xeon)."]}